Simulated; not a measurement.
{"formula": "CuC3N3H4Br", "space_group": "P-1", "property": "orbital make-up of the electronic states", "method": {"name": "r²SCAN+rVV10, with Löwdin's projections of the states", "program": "our DFT code", "known_error": "In our tests on 61 crystals, our DFT code and VASP agreed within 0.05 eV on a centre and 1 point on a share nine times in ten, but another choice of orbitals often changes a share by 10 to 60% of itself, and typically moves a centre by 0.1 eV, or by 0.3 for an early metal's d and 0.7 for a metal's p."}, "notes": ["Our DFT code projects the states on free atoms' orbitals, made orthogonal by Löwdin's method, and our own script averages over energy, so counts and shares are approximate.", "A shell's centre is the mean energy of the middle 80% of its filled states, over all its element's atoms, and its marks are the means around their 10% and 90% points. Its count includes its share of the bonds, so a formally empty shell has one too.", "Energies are from the valence-band top, and states are counted down to −12 eV. A shell may have gaps between its marks, so its centre is a mean and needn't be a level. Weight in a distant band can pull a mark far out, and the centre too.", "The shares of the highest filled and the lowest empty state are means over any states that are degenerate with them. Those within 0.3 eV can differ, since a flatter band nearby can outweigh that state.", "The rest of the states lies in shells that aren't named, such as most elements' outer s, or in no orbital, as between the atoms. Most metals' empty p shells aren't projected on, so their neighbours' counts and shares take in part of that weight.", "These states are calculated without spin–orbit coupling, which would split Br 4p.", "The remaining notes are on the crystal's structure and ground state.", "r²SCAN binds monovalent Cu in halides too weakly against divalent Cu and the metal, by 0.3 to 0.5 eV for each Cu atom in our tests against measurement. So it makes the real CuCl, CuBr and CuI unstable, and halides with less Cu too stable.", "r²SCAN+rVV10 puts Cu's and Ag's filled d levels too high, so such a compound's gap is typically 0.6 to 1.1 eV too narrow, and can close."], "caution": "Some of these results are doubtful; see the notes after them.", "structure": {"cell": {"a": 6.063, "b": 6.665, "c": 7.411, "alpha": 83.05, "beta": 71.29, "gamma": 86.72}, "sites": [["Cu", "2i", 0.0165, 0.2598, 0.4766], ["C", "2i", 0.2836, 0.8064, 0.7632], ["C", "2i", 0.3447, 0.1275, 0.6948], ["C", "2i", 0.4446, 0.0528, 0.0899], ["N", "2i", 0.1667, 0.8753, 0.6461], ["N", "2i", 0.2047, 0.0816, 0.6033], ["N", "2i", 0.3982, 0.9595, 0.7964], ["H", "2i", 0.291, 0.6523, 0.8252], ["H", "2i", 0.282, 0.9807, 0.1777], ["H", "2i", 0.4135, 0.2749, 0.6895], ["H", "2i", 0.4101, 0.2125, 0.0547], ["Br", "2i", 0.2244, 0.5438, 0.2511]], "relaxed_in": "r²SCAN+rVV10", "starting_structure": "a measured one from the Crystallography Open Database"}, "values": {"filled_shells": {"Cu 3d": {"electrons_per_atom": 9.8, "centre_eV": -0.79, "lower_mark_eV": -2.9, "upper_mark_eV": -0.1}, "C 2p": {"electrons_per_atom": 2.3, "centre_eV": -7.07, "lower_mark_eV": -10.0, "upper_mark_eV": -3.5}, "N 2p": {"electrons_per_atom": 2.8, "centre_eV": -6.17, "lower_mark_eV": -9.3, "upper_mark_eV": -3.4}, "H 1s": {"electrons_per_atom": 0.6, "centre_eV": -7.69, "lower_mark_eV": -10.2, "upper_mark_eV": -5.2}, "Br 4p": {"electrons_per_atom": 5.7, "centre_eV": -3.06, "lower_mark_eV": -4.1, "upper_mark_eV": -1.0}}, "shares_within_0.3_eV_of_the_valence_band_top_percent": {"Cu 3d": 76, "Br 4p": 13, "N 2p": 6, "C 2p": 1, "the rest": 5}, "shares_within_0.3_eV_of_the_conduction_band_bottom_percent": {"C 2p": 48, "N 2p": 36, "Cu 3d": 2, "H 1s": 2, "Br 4p": 1, "the rest": 11}, "shares_of_the_highest_filled_state_percent": {"Cu 3d": 71, "Br 4p": 13, "N 2p": 9, "C 2p": 2, "the rest": 5}, "shares_of_the_lowest_empty_state_percent": {"C 2p": 56, "N 2p": 28, "H 1s": 2, "Cu 3d": 2, "Br 4p": 1, "the rest": 12}}, "ground_state": {"method": "r²SCAN+rVV10", "program": "our DFT code", "energy_above_hull_meV_per_atom": 232, "magnetic_order": "none"}, "notes_on_the_results": {"notes": ["What a shell has below the lowest energy that is counted, as in the 2s bands of N, O and F, is left out, so its count can be short. That limit may run through a band here, so the marks and centres of H 1s may depend on it."]}, "run_times": {"this_property": ["Our DFT code, r²SCAN+rVV10 single point with density of states (24 atoms, 80 k-points, 720-point k-mesh for the density of states): 47 s on 16 vCPUs (AMD EPYC)."]}}